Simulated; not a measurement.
{"formula": "CaFeGaO4", "space_group": "Cmcm", "property": "relaxed structure and formation energy", "method": {"name": "r²SCAN+U (U = 2.5 eV on Fe)", "program": "dft", "known_error": "On oxides and halides with a U in our tests, it missed measured formation enthalpies by 0.03 eV per atom and volumes by 1% on average. Its competing phases and elements may have used one too. Put on one zero, their energies agreed within 0.13 meV per atom in nine of ten, but about one magnetic run in fifty ended in another state."}, "notes": ["A learned potential took the relaxation's first steps, and DFT finished it. No distortion of lower symmetry was looked for, except any that an order of spins or orbitals brings, so the crystal may be unstable against one.", "The hull is built from a list of measured and predicted phases of these elements, in the same method. Most of those were relaxed by a learned potential and then loosely by DFT, which in a few left the potential's cell as it was.", "The energies of the metals with a U, and of O₂, F₂ and Cl₂, each have a shift that is fitted to measured formation enthalpies.", "A label such as O1 counts that element's sites, in the structure's order.", "The formation energy is relative to fcc Ca, Fe's fitted energy, α-Ga and O₂'s fitted energy.", "Our list of phases has no other structure of this formula, so none was compared.", "Its gap is called direct or indirect in the zone of the magnetic cell, which is twice as large as the crystal's primitive cell and folds its bands.", "In our tests on oxides, the gap in r²SCAN with a U missed measured ones by 0.5 eV on average, and was about as often too wide as too narrow.", "r²SCAN+U can choose the wrong magnetic order, or give one to a crystal that really has none."], "values": {"formation_energy_eV_per_atom": -2.296, "energy_above_hull_meV_per_atom": 73, "band_gap_eV": 3.03, "gap_is_direct": true, "least_direct_gap_eV": 3.03, "density_g_per_cm3": 4.2, "volume_Å3_per_atom": 12.96, "magnetic_order": "antiferromagnetic", "kind_of_order_is_decided_in_this_method": true, "net_moment_μB_per_formula_unit": 0.0, "dimensions_of_bonding": 3, "is_polar": false, "nearest_neighbours_Å": {"Ga–O": 1.83, "Fe–O": 1.88, "Ca–O": 2.34}, "neighbours": {"Ca": "6 O at 2.34 Å [CaO₆ octahedron, angles 86 to 94°]", "Fe": "4 O (2 at 1.88 and 2 at 1.93 Å) [FeO₄ tetrahedron, angles 88 to 120°]", "Ga": "4 O (2 at 1.83 and 2 at 1.90 Å) [GaO₄ tetrahedron, angles 91 to 118°]", "O1": "1 Ga at 1.83 Å, 1 Fe at 1.88 Å (Ga–O–Fe 119°) and 1 Ca at 2.34 Å", "O2": "1 Ga at 1.90 Å, 1 Fe at 1.93 Å (Ga–O–Fe 91°) and 2 Ca at 2.34 Å"}, "shortest_distances_of_other_pairs_Å": {"Fe–Ga": 2.72, "Ca–Ca": 3.2, "Ca–Fe": 3.65, "Ca–Ga": 3.66}, "lowest_mixture_of_other_formulas": [{"formula": "Ca3Ga4O9", "space_group": "Cmm2", "share_of_atoms": 0.571, "formation_energy_eV_per_atom": -2.653, "structure_is_from": "the Materials Project"}, {"formula": "CaFe2O4", "space_group": "Pnma", "share_of_atoms": 0.25, "formation_energy_eV_per_atom": -2.192, "structure_is_from": "the Materials Project"}, {"formula": "Fe2O3", "space_group": "R-3c", "share_of_atoms": 0.179, "formation_energy_eV_per_atom": -1.703, "structure_is_from": "the Materials Project"}], "energy_above_that_mixture_meV_per_atom": 73}, "structure": {"cell": {"a": 6.106, "b": 9.284, "c": 6.403}, "sites": [["Ca", "4a", 0, 0, 0], ["Fe", "4c", 0, 0.353, 0.25], ["Ga", "4c", 0, 0.646, 0.25], ["O", "8f", 0, 0.2523, 0.5046], ["O", "8g", 0.2206, 0.5023, 0.25]], "relaxed_in": "r²SCAN+U (U = 2.5 eV on Fe)", "before_relaxation": {"source": "a calculated one from the Alexandria database", "space_group": "Cmcm", "cell": {"a": 6.176, "b": 9.4, "c": 6.472}, "sites": [["Ca", "4a", 0, 0, 0], ["Fe", "4c", 0, 0.3539, 0.25], ["Ga", "4c", 0, 0.6461, 0.25], ["O", "8f", 0, 0.2523, 0.5043], ["O", "8g", 0.2213, 0.5022, 0.25]]}}, "notes_on_the_results": {"notes": ["Through its 6 O, Ca shares edges with 2 Ca, and corners with 6 Fe and 6 Ga. Through its 4 O, Fe shares an edge with 1 Ga, and corners with 6 Ca and 2 Ga. Through its 4 O, Ga shares an edge with 1 Fe, and corners with 6 Ca and 2 Fe.", "Occupations of the d shells' natural orbitals, out of 1 for each spin, with U = 2.5 eV on Fe: Fe, majority 1.00 × 2, 0.99 × 3 and minority 0.24, 0.21, 0.19, 0.15, 0.07."]}, "run_times": {"relaxation_and_ground_state": ["The learned potential PET-OMat, first guess at the structure, which DFT may not use (14 atoms): 10 s on 4 vCPUs (AMD EPYC).", "r²SCAN+U single point, 15 runs: from 9 s (14 atoms, 48 k-points, light settings) to 39 s (14 atoms, 192 k-points, spin-polarised) on 4 vCPUs (AMD EPYC), summing to 4.8 min.", "r²SCAN+U single point, 2 runs (28 atoms, spin-polarised): 12 s (32 k-points, light settings) and 24 s (96 k-points) on 16 vCPUs (AMD EPYC).", "r²SCAN+U relaxation (14 atoms, 48 k-points, spin-polarised, 5 steps): 10 s on 16 vCPUs (AMD EPYC).", "r²SCAN+U single point with band energies, 3 runs (28 atoms, 96 k-points, spin-polarised): from 26 s (bands at 21 k-points) to 62 s (bands at 73 k-points) on 16 vCPUs (AMD EPYC), summing to 2.1 min.", "Together these used 65 vCPU-minutes."]}}